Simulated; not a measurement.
{"formula": "HgAl4O7", "space_group": "C2/c", "property": "electric field gradients and quadrupole couplings", "method": {"name": "r²SCAN", "program": "dft", "known_error": "These runs use's own PAW data, which differ from the ground state's."}, "notes": ["The gradients are for atoms at rest. Vzz is the tensor's principal value of largest size. A coupling is the size of eQVzz/h, for the isotope's tabulated quadrupole moment Q (Stone, IAEA, INDC(NDS)-0833, 2021). A site's number counts its element's sites in the structure's order.", "Spin–orbit coupling is left out, which can move the gradients at and beside Hg. In our tests it moved some heavy elements' by next to nothing, and Bi's in Bi₂Se₃ by over half.", "We haven't compared a gradient at Hg with measurement, so the known error doesn't cover it.", "The remaining notes are on the crystal's structure and ground state.", "The gap in r²SCAN is typically 20 to 30% too narrow, by our tests."], "caution": "Some of these results are doubtful; see the notes after them.", "structure": {"cell": {"a": 12.752, "b": 8.946, "c": 5.45, "beta": 106.13}, "sites": [["Hg", "4e", 0, 0.2082, 0.25], ["Al", "8f", 0.1228, 0.4387, 0.7404], ["Al", "8f", 0.1594, 0.0831, 0.8098], ["O", "4e", 0, 0.4772, 0.25], ["O", "8f", 0.116, 0.0607, 0.0851], ["O", "8f", 0.119, 0.2519, 0.6512], ["O", "8f", 0.1956, 0.4474, 0.0741]], "relaxed_in": "r²SCAN", "starting_structure": "a guess, made by putting other elements into another crystal's structure, and relaxing or resizing it with learned potentials"}, "values": {"sites": {"Hg": {"Vzz_1e21_V_per_m2": -12.0, "asymmetry": 0.16, "Vzz_axis": "towards a neighbouring O", "isotope": "201Hg", "quadrupole_coupling_size_MHz": 112, "highest_NQR_line_MHz": 56.2}, "Al1": {"Vzz_1e21_V_per_m2": 2.17, "asymmetry": 0.88, "isotope": "27Al", "quadrupole_coupling_size_MHz": 7.7, "highest_NQR_line_MHz": 2.08}, "Al2": {"Vzz_1e21_V_per_m2": 2.08, "asymmetry": 0.36, "isotope": "27Al", "quadrupole_coupling_size_MHz": 7.37, "highest_NQR_line_MHz": 2.16}, "O1": {"Vzz_1e21_V_per_m2": -5.07, "asymmetry": 0.17, "isotope": "17O", "quadrupole_coupling_size_MHz": 3.14, "highest_NQR_line_MHz": 0.937}, "O2": {"Vzz_1e21_V_per_m2": -5.11, "asymmetry": 0.57, "isotope": "17O", "quadrupole_coupling_size_MHz": 3.16, "highest_NQR_line_MHz": 0.899}, "O3": {"Vzz_1e21_V_per_m2": -5.07, "asymmetry": 0.36, "isotope": "17O", "quadrupole_coupling_size_MHz": 3.14, "highest_NQR_line_MHz": 0.918}, "O4": {"Vzz_1e21_V_per_m2": -4.07, "asymmetry": 0.23, "isotope": "17O", "quadrupole_coupling_size_MHz": 2.52, "highest_NQR_line_MHz": 0.747}}}, "ground_state": {"method": "r²SCAN", "program": "dft", "energy_above_hull_meV_per_atom": 65, "magnetic_order": "none"}, "notes_on_the_results": {"notes": ["Where the asymmetry is near 1, Vzz's sign and axis say little."]}, "run_times": {"this_property": ["r²SCAN single point with electric field gradients (24 atoms, 135 k-points): 62 s on 4 vCPUs (Intel Xeon)."]}}